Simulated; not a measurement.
{"formula": "ZrTa2Ir2Ga2", "space_group": "R-3m", "property": "plasma frequency and Fermi velocity", "method": {"name": "r²SCAN", "program": "The DFT code and BoltzTraP2 26.3.1", "known_error": "In our tests on 28 metals, its plasma frequencies missed the measured ones by 13% in the median and were mostly too high, most of all in the magnets Fe and FeSn, at 1.7 and 2.6 times the measured."}, "notes": ["BoltzTraP2 interpolated the bands from 1248 irreducible k-points. The sums over the Fermi surface are at 300 K, without spin–orbit coupling. The plasma frequency is Drude's, unscreened. All electrons are taken to have one mean free path λ, which isn't calculated. Correlations that make electrons heavier are left out."], "structure": {"cell": {"a": 4.322, "c": 23.597}, "sites": [["Zr", "3a", 0, 0, 0], ["Ta", "6c", 0, 0, 0.1268], ["Ir", "6c", 0, 0, 0.2372], ["Ga", "6c", 0, 0, 0.396]], "relaxed_in": "r²SCAN", "starting_structure": "a calculated one from the Alexandria database"}, "values": {"plasma_frequency_eV": 1.55, "rms_fermi_velocity_1e5_m_per_s": 3.04, "resistivity_times_mean_free_path_1e-16_ohm_m2": 68.2, "lowest_plasma_frequency_eV": 1.05, "highest_plasma_frequency_eV": 1.75, "resistivity_times_mean_free_path_along_best_axis_1e-16_ohm_m2": 56.2, "resistivity_times_mean_free_path_along_worst_axis_1e-16_ohm_m2": 119}, "ground_state": {"method": "r²SCAN", "program": "dft", "energy_above_hull_meV_per_atom": 79, "magnetic_order": "none"}, "notes_on_the_results": {"notes": ["The plasma frequency is 1.75 eV in the ab plane and 1.05 along c, with a root mean square of 1.55. On their own k-mesh, these sums have 0.18 states per eV and atom at the Fermi level.", "The resistivity times λ is 56.2 × 10⁻¹⁶ Ω m² in the ab plane and 119 along c, with a harmonic mean of 68.2."]}, "run_times": {"this_property": ["r²SCAN single point with band energies, 2 runs (7 atoms, 392 k-points): 18 s (bands at 66 k-points) and 25 s (bands at 169 k-points) on 4 vCPUs (AMD EPYC).", "r²SCAN single point with band energies, 5 runs (7 atoms, 392 k-points): from 12 s (bands at 438 k-points) to 18 s (bands at 320 k-points) on 16 vCPUs (AMD EPYC), summing to 73 s.", "BoltzTraP2, band interpolation and Boltzmann transport, 4 runs (7 atoms, 5 bands): from 3 s (66 irreducible k-points) to 13 s (1,248 irreducible k-points) on 4 vCPUs (AMD EPYC), summing to 23 s.", "Together these used 24 vCPU-minutes."]}}